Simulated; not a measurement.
{"material": "amorphous Si₁₅Se₈₅", "family": "infrared chalcogenide glasses", "design": {"base": "Se", "second": "Si", "second_percent": 15, "third": null, "third_percent": 0, "fourth": null, "fourth_percent": 0}, "nominal_atomic_percent": {"Se": 85.0, "Si": 15.0}, "method": "One cell of this glass, which learned potentials quenched from the melt and DFT then relaxed. One cell's values scatter about the glass's. The melts were cooled under a load, which was chosen to bring six trial glasses near their measured densities. So fast a quench leaves more disorder than a real glass has, and the composition may really crystallise or unmix. VASP then calculated the cells in r²SCAN+rVV10 at one k-point, without spin. A cell counts as relaxed if no force is over 0.15 eV/Å. A learned potential proposes how the ions follow a strain or a field, and directions in which it slides are pinned. That can leave one cell's modulus a fifth too high. The moduli are Voigt's averages, an upper bound. Neighbours are counted within 0.4 Å of the sum of their covalent radii but not across four-membered rings, and their means are over the atoms. The mean bond length averages each kind of bond's median. The formation energy is from the elements' crystals and molecules, whose runs had their own cutoff and k-meshes, with no correction. The electrons' responses are plain r²SCAN's. The spectrum is of independent electrons on a finer mesh, with the empty bands raised by HSE06's shift. Tauc's line is fitted where α is 100,000 to 400,000 per cm. The index is at 1550 nm, from that spectrum alone. The index leaves out the defects' absorption, below the Tauc gap or under 0.25 eV in r²SCAN. A nearly gapless cell's index can be a fifth from the others'.", "check_against_measurements": {"summary": "Against measurements on chalcogenide films and glasses, this method's mean error, and its root-mean-square error in a change, were: density 3% low and 4% (32 cases, and 1 with no value); Young's modulus 14% low and 20% (32 cases); index 7% high and 11% (18 cases); dielectric constant κ 4% high and 24% (8 cases, and 2 with no value); Tauc gap 22% low and 29% (27 cases). Over amorphous materials of all sorts, they were 1% high and 2% for 50 bond lengths, and 1% high and 13% for 53 coordination numbers. Between like materials the Tauc gap did no better than predicting no change. There were too few cases to judge dielectric constant κ. No formation energy or thermal conductivity was compared.", "properties": {"density": {"bar": "met", "least_change_taken_as_resolved": "10%"}, "Young's modulus": {"bar": "missed, with an error in a change of 20%, against a bar of 13% and 44% for predicting no change", "least_change_taken_as_resolved": "22%"}, "refractive index": {"bar": "missed, with an error in a change of 11%, against a bar of 3.5% and 22% for predicting no change", "least_change_taken_as_resolved": "13%"}, "mean bond length": {"bar": "missed, with an error in a change of 2.7% among films, against a bar of 2% and 22% for predicting no change", "least_change_taken_as_resolved": "4%"}, "mean coordination number": {"bar": "missed, with an error in a change of 13% (15% among films), against a bar of 10% and 69% for predicting no change", "least_change_taken_as_resolved": "17%"}}, "failed": {"Tauc gap, between like materials": "an error in a change of 29%, against a bar of 9% and 24% for predicting no change"}}, "atoms_in_the_cell": {"Se": 85, "Si": 15}, "density_g_per_cm3": 3.77, "youngs_modulus_gpa": 11.702, "mean_coordination": 2.3, "mean_bond_length_angstrom": 2.326, "formation_energy_ev_per_atom": -0.139, "refractive_index": 2.34, "tauc_gap_ev": 1.691, "bulk_modulus_gpa": 9.534, "shear_modulus_gpa": 4.517, "hse06_gap_between_levels_at_gamma_ev": 2.171, "failures": ["It gave no response to a field. The electrons didn't reach self-consistency."], "structure_from_the_learned_potential": {"cubic_cell_side_angstrom": 14.67, "positions_angstrom": {"Se": [[5.285, 10.186, 2.759], [11.728, 8.824, 3.516], [10.894, 0.969, 0.926], [4.242, 7.316, 6.66], [8.417, 12.241, 8.344], [14.454, 6.194, 7.595], [0.18, 13.086, 8.527], [0.858, 7.123, 12.083], [4.119, 4.159, 4.54], [2.775, 3.244, 13.482], [0.682, 2.194, 13.869], [2.791, 1.347, 6.123], [9.436, 3.647, 8.515], [5.391, 2.24, 1.343], [0.516, 9.283, 5.38], [7.164, 5.577, 13.578], [4.637, 12.824, 7.773], [11.926, 8.55, 11.483], [14.163, 7.176, 5.431], [0.369, 13.296, 4.385], [2.853, 4.335, 8.278], [6.538, 8.717, 14.51], [6.407, 7.868, 5.694], [14.097, 11.215, 12.554], [5.927, 9.318, 9.132], [13.146, 0.32, 11.511], [4.886, 5.645, 13.377], [14.333, 10.421, 1.834], [0.114, 9.519, 9.148], [11.692, 4.134, 5.743], [11.286, 9.842, 5.577], [11.71, 11.423, 9.468], [13.966, 6.974, 1.212], [7.271, 5.93, 4.909], [7.784, 3.412, 12.705], [0.703, 4.101, 7.272], [4.424, 12.818, 5.373], [9.786, 7.889, 2.631], [11.515, 12.737, 3.258], [4.348, 6.47, 11.126], [8.703, 0.17, 1.335], [13.297, 5.75, 14.016], [2.594, 12.322, 1.772], [1.335, 12.427, 11.841], [6.865, 12.353, 14.431], [8.732, 10.997, 2.368], [11.616, 3.097, 7.818], [13.189, 1.552, 3.78], [6.137, 3.655, 9.571], [7.014, 5.957, 2.508], [2.5, 9.244, 4.113], [6.694, 12.725, 4.857], [7.292, 0.085, 5.924], [4.644, 0.699, 2.98], [8.612, 10.158, 11.507], [10.107, 5.557, 2.98], [12.287, 3.908, 0.361], [1.138, 5.039, 11.005], [9.958, 4.024, 12.132], [4.709, 6.392, 2.214], [8.779, 0.836, 10.236], [11.059, 2.486, 4.205], [11.943, 13.978, 6.552], [11.446, 8.115, 7.194], [1.502, 2.389, 2.545], [4.431, 1.652, 13.959], [4.208, 9.47, 7.494], [1.763, 8.696, 10.613], [9.81, 5.268, 10.157], [2.741, 8.801, 0.368], [0.516, 4.334, 3.457], [9.069, 13.73, 11.772], [6.514, 0.534, 9.644], [9.49, 8.452, 8.475], [1.71, 1.214, 10.387], [6.259, 5.99, 9.947], [14.081, 13.962, 0.665], [13.857, 0.298, 7.487], [5.017, 10.083, 11.1], [10.87, 12.207, 14.36], [1.28, 6.003, 1.996], [10.112, 4.638, 0.813], [6.137, 3.402, 7.214], [5.647, 12.39, 10.909], [13.699, 3.927, 10.883]], "Si": [[1.909, 10.14, 2.049], [10.421, 9.676, 10.172], [3.945, 3.26, 6.62], [11.904, 13.613, 1.183], [0.352, 14.06, 10.574], [13.254, 10.229, 10.667], [3.214, 2.142, 4.013], [0.005, 2.021, 11.699], [7.943, 12.139, 10.579], [6.756, 13.737, 7.891], [8.889, 12.639, 0.762], [6.861, 10.555, 1.159], [0.375, 12.565, 2.208], [4.804, 8.472, 1.313], [12.89, 14.085, 4.49]]}}, "structure_relaxed_by_dft": {"cubic_cell_side_angstrom": 14.647, "positions_angstrom": {"Se": [[5.288, 10.087, 2.928], [11.749, 8.909, 3.548], [10.983, 1.074, 0.853], [4.684, 7.184, 6.412], [8.113, 12.292, 8.454], [14.538, 6.167, 7.514], [0.096, 13.229, 8.526], [1.021, 7.167, 11.945], [4.559, 3.909, 4.412], [2.755, 3.444, 13.579], [0.672, 2.372, 13.936], [2.865, 1.36, 6.107], [9.676, 3.407, 8.557], [5.404, 2.123, 1.276], [0.483, 9.22, 5.331], [7.138, 5.646, 13.443], [4.234, 12.482, 8.044], [11.919, 8.503, 11.379], [14.087, 7.118, 5.377], [0.375, 13.435, 4.395], [3.02, 4.52, 8.014], [6.708, 8.827, 0.01], [6.902, 7.727, 5.599], [14.018, 11.209, 12.413], [6.124, 9.108, 9.125], [13.152, 0.402, 11.611], [4.886, 5.888, 13.304], [14.369, 10.416, 1.842], [0.079, 9.522, 8.996], [11.452, 4.419, 5.554], [11.155, 9.722, 5.64], [11.617, 11.35, 9.315], [14.014, 7.027, 1.114], [7.52, 5.727, 4.726], [7.505, 3.353, 12.694], [0.842, 4.093, 7.138], [3.911, 12.495, 5.655], [9.874, 7.965, 2.5], [11.554, 12.862, 3.27], [4.365, 6.356, 10.896], [8.757, 0.368, 1.279], [13.477, 5.831, 13.82], [2.65, 12.298, 1.962], [1.314, 12.382, 11.752], [6.794, 12.455, 14.631], [8.701, 11.214, 2.609], [11.847, 3.501, 7.669], [13.146, 1.779, 3.743], [6.233, 3.473, 9.639], [7.102, 5.833, 2.353], [2.492, 9.101, 4.122], [6.162, 12.539, 5.076], [6.665, 14.635, 6.097], [4.559, 0.525, 2.802], [8.65, 10.101, 11.568], [10.246, 5.627, 2.745], [12.411, 3.981, 0.129], [1.156, 5.101, 10.759], [9.758, 3.708, 12.17], [4.788, 6.319, 2.149], [8.074, 0.864, 10.48], [10.962, 2.596, 4.165], [11.88, 14.173, 6.523], [11.327, 7.905, 7.194], [1.549, 2.484, 2.6], [4.365, 1.767, 13.862], [4.491, 9.271, 7.37], [1.812, 8.741, 10.413], [9.783, 5.036, 10.239], [2.871, 8.854, 0.349], [0.798, 4.533, 3.542], [8.746, 13.695, 11.86], [5.839, 0.312, 9.92], [9.388, 8.335, 8.472], [1.763, 1.265, 10.508], [6.309, 5.877, 9.801], [14.119, 13.92, 0.637], [13.714, 0.523, 7.592], [5.091, 9.574, 11.132], [10.794, 12.228, 14.414], [1.372, 6.14, 1.923], [10.255, 4.809, 0.537], [6.296, 3.199, 7.288], [5.444, 11.98, 11.113], [13.713, 3.968, 10.817]], "Si": [[1.969, 10.096, 2.085], [10.364, 9.617, 10.117], [4.139, 3.212, 6.538], [11.916, 13.667, 1.163], [0.344, 14.111, 10.604], [13.2, 10.208, 10.527], [3.32, 2.065, 3.964], [0.036, 2.108, 11.758], [7.735, 12.009, 10.684], [6.262, 13.597, 8.098], [8.862, 12.768, 0.9], [6.869, 10.653, 1.388], [0.402, 12.574, 2.26], [4.908, 8.45, 1.359], [12.886, 14.281, 4.482]]}}, "run_times": ["melt and quench on a learned NEP in LAMMPS, and an anneal on PET-MAD-S 1.6, 6 runs (100 atoms): 1,181 to 1,226 s each on 4 vCPUs (AMD EPYC).", "r²SCAN+rVV10 relaxation in VASP, 6 runs (100 atoms): 349 to 1,732 s each on 16 vCPUs (AMD EPYC, Intel Xeon).", "r²SCAN response to a field in VASP, 3 runs (100 atoms): 1,344 to 3,631 s each on 16 vCPUs (AMD EPYC, Intel Xeon).", "r²SCAN+rVV10 force constants in VASP, 3 runs (100 atoms): 636 to 708 s each on 16 vCPUs (AMD EPYC).", "r²SCAN+rVV10 elastic constants in VASP, 5 runs (100 atoms): 890 to 1,360 s each on 16 vCPUs (AMD EPYC, Intel Xeon).", "HSE06 levels in VASP, 4 runs (100 atoms): 193 to 267 s each on 16 vCPUs (AMD EPYC, Intel Xeon).", "r²SCAN optical spectrum in VASP, 4 runs (100 atoms): 373 to 891 s each on 16 vCPUs (AMD EPYC, Intel Xeon).", "r²SCAN response to a field in VASP, with no result: 6,404 s on 16 vCPUs (AMD EPYC).", "r²SCAN+rVV10 elastic constants in VASP, with no result: 1,311 s on 16 vCPUs (AMD EPYC)."]}